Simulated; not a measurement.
{"formula": "Na2Li3FeO4", "space_group": "Pnnm", "property": "magnetic ground state among collinear orders", "method": {"name": "r²SCAN+U (U = 2.5 eV on Fe)", "program": "dft", "known_error": "On oxides and halides with a U in our tests, it told rightly whether a magnet has a net moment or is an antiferromagnet in 158 of 184, missed measured ordered moments by 0.3 μB on average, and gave an order to 10 of 11 that really have none. Its competing phases and elements may have used one too. Put on one zero, their energies agreed within 0.13 meV per atom in nine of ten, but about one magnetic run in fifty ended in another state."}, "notes": ["The moments are spins alone, and a site's is that within a sphere whose radius is about 0.4 of its atom's shortest bond.", "A label such as O1 counts that element's sites, in the structure's order.", "In our tests on oxides, the gap in r²SCAN with a U missed measured ones by 0.5 eV on average, and was about as often too wide as too narrow."], "caution": "Some of these results are doubtful; see the notes after them.", "values": {"magnetic_order": "antiferromagnetic", "kind_of_order_is_decided_in_this_method": true, "net_moment_μB_per_formula_unit": 0.0, "site_moments_μB": {"Fe": [3.7, -3.7], "O1": [0.2, -0.2], "O2": [0.18, -0.18], "O3": [0.17, -0.17]}, "list_of_orders": [{"order": "spins opposed in all of the Fe–Fe pairs at 4.10 Å, all at 4.77 Å, half at 5.28 Å and all at 7.19 Å", "energy_meV_per_magnetic_atom": -2.5}, {"order": "spins opposed in all of the Fe–Fe pairs at 4.10 Å, none at 4.77 Å, half at 5.28 Å and all at 7.19 Å", "energy_meV_per_magnetic_atom": -2.4}, {"order": "the ground state's order (spins opposed in all of the Fe–Fe pairs at 4.10 Å, all at 4.77 Å, none at 5.28 Å and all at 7.19 Å)", "energy_meV_per_magnetic_atom": -2.4}, {"order": "spins opposed in all of the Fe–Fe pairs at 4.10 Å, all at 4.77 Å, half at 5.28 Å and none at 7.19 Å", "energy_meV_per_magnetic_atom": -2.2}, {"order": "parallel spins", "energy_meV_per_magnetic_atom": 0}]}, "structure": {"cell": {"a": 7.901, "b": 8.243, "c": 6.555}, "sites": [["Na", "4e", 0, 0, 0.2395], ["Na", "4g", 0.2572, 0.2492, 0], ["Li", "4g", 0.2673, 0.9144, 0], ["Li", "8h", 0.0136, 0.3521, 0.2574], ["Fe", "4g", 0.2262, 0.6217, 0], ["O", "4g", 0.0477, 0.7771, 0], ["O", "4g", 0.4409, 0.7247, 0], ["O", "8h", 0.1962, 0.5093, 0.2458]], "relaxed_in": "r²SCAN+U (U = 2.5 eV on Fe)", "starting_structure": "a calculated one from the Materials Project"}, "ground_state": {"method": "r²SCAN+U", "program": "dft", "energy_above_hull_meV_per_atom": 0}, "notes_on_the_results": {"notes": ["By their coarse meshes of k-points, the list's energies can be several meV off.", "Spins are opposed in all of the Fe–Fe pairs at 4.10 Å and in all at 4.77 Å. The spins form alternating (100) layers, 4.0 Å apart.", "This is the lowest state found from 16 collinear starts. The list's distances and energies, per Fe, are from rougher runs with fewer k-points, on the structure relaxed from parallel spins. With the full k-points, and relaxed only where that promised a gain, this state lies 2.4 meV per Fe below parallel spins. Relaxing this order promised next to no gain, so its structure is the one to which the parallel start relaxed. The order that is lowest in the list has no final run to set against this one, so the pattern of the opposed spins is in doubt. The list leaves out further states, from −2.1 up."]}}